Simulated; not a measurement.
{"formula": "Cr2MnCo", "space_group": "F-43m", "property": "Bader charges", "method": {"name": "r²SCAN, with Bader's analysis of the density", "program": "our DFT code", "known_error": "In our tests on over 100 crystals, our DFT code's and VASP's mean charges of an element differed by 0.01 e in the median, and by about 0.3 e at most, in perchlorates, where our DFT code's match a calculation with all the electrons."}, "notes": ["Sites are numbered by element in the order of the structure's list, and are given only where an element's atoms differ by 0.05 e or more.", "A Bader charge is not an oxidation state: in a salt it's usually smaller, and in an alloy it also counts how the atoms share the space.", "Our own script averages the atoms' charges, and gives any maximum of the density on a bond between two like atoms of a non-metal or metalloid to those atoms.", "Electrons between the atoms, as in an electride, count as an atom's unless the density has a maximum there.", "The remaining notes are on the crystal's structure and ground state.", "r²SCAN puts the magnetic metals Cr, Fe and Co too low in energy beside many of their compounds, so one that has been made can seem unstable, most of all where that element is among its competing phases.", "r²SCAN can give a metal moments that are too large, or that the real one lacks, and can choose the wrong order.", "r²SCAN's large moments on Cr made several metals' volumes over 5% too large in our tests."], "values": {"mean_charges_e": {"Cr": 0.26, "Mn": 0.16, "Co": -0.68}, "charges_of_unlike_sites_e": {"Cr1": 0.37, "Cr2": 0.14}, "mean_basin_volumes_Å3": {"Cr": 12.0, "Mn": 12.1, "Co": 13.7}}, "structure": {"cell": {"a": 5.842}, "sites": [["Cr", "4a", 0, 0, 0], ["Cr", "4c", 0.25, 0.25, 0.25], ["Mn", "4b", 0.5, 0.5, 0.5], ["Co", "4d", 0.75, 0.75, 0.75]], "relaxed_in": "r²SCAN", "starting_structure": "a calculated one from the Open Quantum Materials Database"}, "ground_state": {"method": "r²SCAN", "program": "our DFT code", "energy_above_hull_meV_per_atom": 120, "magnetic_order": "ferrimagnetic"}, "run_times": {"this_property": ["Our DFT code, r²SCAN single point with Bader charges (4 atoms, 16×16×16 k-mesh, spin-polarised): 93 s on 4 vCPUs (Intel Xeon)."]}}